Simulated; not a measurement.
{"formula": "CaYPd4In2", "space_group": "P-6m2", "property": "electric field gradients and quadrupole couplings", "method": {"name": "r²SCAN", "program": "our DFT code", "known_error": "In our tests on 74 crystals, 83 quadrupole couplings of various elements lay typically 10% from the measured ones, and within 25% four times in five, though small ones can be far off."}, "notes": ["The gradients are for atoms at rest. Vzz is the tensor's principal value of largest size. A coupling is the size of eQVzz/h, for the isotope's tabulated quadrupole moment Q (Stone, IAEA, INDC(NDS)-0833, 2021). A site's number counts its element's sites in the structure's order.", "Spin–orbit coupling is left out, which can move the gradients at and beside In. In our tests it moved some heavy elements' by next to nothing, and Bi's in Bi₂Se₃ by over half."], "caution": "Some of these results are doubtful; see the notes after them.", "structure": {"cell": {"a": 4.587, "c": 8.969}, "sites": [["Ca", "1a", 0, 0, 0], ["Y", "1d", "1/3", "2/3", 0.5], ["Pd", "2g", 0, 0, 0.3377], ["Pd", "2h", "1/3", "2/3", 0.1735], ["In", "2i", "2/3", "1/3", 0.2503]], "relaxed_in": "r²SCAN", "starting_structure": "a calculated one from the Open Quantum Materials Database"}, "values": {"sites": {"Ca": {"Vzz_1e21_V_per_m2": -2.15, "asymmetry": 0.0, "isotope": "43Ca", "quadrupole_coupling_size_MHz": 2.12, "highest_NQR_line_MHz": 0.454}, "Y": {"Vzz_1e21_V_per_m2": -4.74, "asymmetry": 0.0}, "Pd1": {"Vzz_1e21_V_per_m2": -2.6, "asymmetry": 0.0, "isotope": "105Pd", "quadrupole_coupling_size_MHz": 41.6, "highest_NQR_line_MHz": 12.5}, "Pd2": {"Vzz_1e21_V_per_m2": 2.47, "asymmetry": 0.0, "isotope": "105Pd", "quadrupole_coupling_size_MHz": 39.4, "highest_NQR_line_MHz": 11.8}, "In": {"Vzz_1e21_V_per_m2": 17.5, "asymmetry": 0.0, "Vzz_axis": "along c", "isotope": "115In", "quadrupole_coupling_size_MHz": 326, "highest_NQR_line_MHz": 54.3}}}, "ground_state": {"method": "r²SCAN", "program": "our DFT code", "energy_above_hull_meV_per_atom": 11, "magnetic_order": "none"}, "notes_on_the_results": {"notes": ["By Löwdin's projections, In's p orbital along the axis of Vzz holds 0.64 electrons, and the two across it 0.80 each on average. These counts move charge from anions to cations, so they compare only between sites with like neighbours, and to about 0.03 electron. In our tests an imbalance of under 0.2 electron followed the gradient poorly.", "The gradient at Pd1 and Pd2 is what is left of large parts that cancel. In our repeats of gradients over 0.3 × 10²¹ V/m² that passed our other checks, our DFT code's and VASP's sizes differed by over a quarter at 3 of 36 sites of Pd and 12 of 55 of Pt.", "At Ca, Y, Pd1 and Pd2, a coarser mesh of k-points may change the gradient by up to a quarter, or by 0.04 × 10²¹ V/m² where it is small."]}, "run_times": {"this_property": ["Our DFT code, r²SCAN single point with electric field gradients (8 atoms, 2,916 k-points): 14 s on 16 vCPUs (AMD EPYC).", "Our DFT code, r²SCAN single point with electric field gradients (8 atoms, 1,372 k-points): 33 s on 4 vCPUs (AMD EPYC).", "Our DFT code, r²SCAN single point (8 atoms, 726 k-points): 28 s on 4 vCPUs (AMD EPYC).", "Together these used 7.8 vCPU-minutes."]}}